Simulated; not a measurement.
{"material": "amorphous B₆₆Zr₂₂Si₁₂ oxynitride with 17% N", "family": "silicate glasses and oxynitrides", "design": {"base": "B", "second": "Si", "second_percent": 12, "third": "Zr", "third_percent": 22, "fourth": null, "fourth_percent": 0, "nitrogen": 17}, "nominal_atomic_percent": {"B": 25.99, "N": 10.3, "O": 50.31, "Si": 4.73, "Zr": 8.66}, "method": "One cell of this glass, which learned potentials quenched from the melt and DFT then relaxed. One cell's values scatter about the glass's. Springs kept the hot anions from pairing. So fast a quench leaves more disorder than a real glass has, and the composition may really crystallise or unmix. VASP then calculated the cells in r²SCAN+rVV10 at one k-point, without spin. A cell counts as relaxed if no force is over 0.15 eV/Å. A learned potential proposes how the ions follow a strain or a field, and directions in which it slides are pinned. That can leave one cell's modulus a fifth too high. The moduli are Voigt's averages, an upper bound. Neighbours are counted within 1.32 times the cation's usual distance to its three nearest anions, and their means are over the cations. The mean bond length averages each kind of bond's median. The formation energy is from the elements' crystals and molecules, whose runs had their own cutoff and k-meshes, with no correction. The electrons' responses are plain r²SCAN's. The spectrum is of independent electrons on a finer mesh, with the empty bands raised by HSE06's shift. Tauc's line is fitted where α is 30,000 to 200,000 per cm, and no gap is given where it ends well below the cells' lowest transitions. The index is at 633 nm, from ε∞ in a finite field, with that spectrum's dispersion.", "check_against_measurements": {"summary": "Against measurements on dense films and bulk glasses of oxides and oxynitrides, this method's mean error, and its root-mean-square error in a change, were: density 1% low and 5% (45 cases); Young's modulus 18% low and 21% (29 cases); index 1% high and 3% (34 cases); dielectric constant κ 3% low and 37% (76 cases); Tauc gap 13% low and 23% (31 cases, and 1 with no value). Over amorphous materials of all sorts, they were 1% high and 2% for 50 bond lengths, and 1% high and 13% for 53 coordination numbers. No formation energy or thermal conductivity was compared.", "properties": {"density": {"bar": "met", "least_change_taken_as_resolved": "12%"}, "Young's modulus": {"bar": "missed, with an error in a change of 21% (23% among films), against a bar of 11% and 64% for predicting no change", "least_change_taken_as_resolved": "26%"}, "refractive index": {"bar": "missed, with an error in a change of 4.1% among films, against a bar of 3.5% and 19% for predicting no change", "least_change_taken_as_resolved": "7%"}, "dielectric constant κ": {"bar": "missed, with an error in a change of 37% (45% among films), against a bar of 15% and 90% for predicting no change", "least_change_taken_as_resolved": "57%"}, "Tauc gap": {"bar": "missed, with an error in a change of 23%, against a bar of 9% and 39% for predicting no change", "least_change_taken_as_resolved": "26%"}, "mean bond length": {"bar": "missed, with an error in a change of 2.7% among films, against a bar of 2% and 22% for predicting no change", "least_change_taken_as_resolved": "4%"}, "mean coordination number": {"bar": "missed, with an error in a change of 13% (15% among films), against a bar of 10% and 69% for predicting no change", "least_change_taken_as_resolved": "17%"}}}, "caution": "Some of these results are doubtful; see the notes after them.", "atoms_in_the_cell": {"B": 26, "N": 10, "O": 52, "Si": 5, "Zr": 9}, "density_g_per_cm3": 2.866, "youngs_modulus_gpa": 57.603, "mean_coordination": 3.975, "mean_bond_length_angstrom": 1.73, "formation_energy_ev_per_atom": -2.51, "bulk_modulus_gpa": 43.8, "shear_modulus_gpa": 22.487, "failures": [], "structure_from_the_learned_potential": {"cubic_cell_side_angstrom": 10.833, "positions_angstrom": {"B": [[4.17, 8.173, 1.59], [8.222, 3.771, 2.445], [1.147, 8.467, 6.785], [5.214, 5.91, 3.733], [5.985, 9.607, 0.647], [7.375, 7.021, 3.392], [8.964, 1.603, 1.247], [5.365, 9.853, 7.852], [0.307, 0.724, 1.931], [4.631, 8.295, 9.823], [6.236, 1.316, 7.965], [6.964, 8.325, 5.664], [4.646, 4.122, 0.207], [3.331, 9.473, 6.415], [8.65, 6.788, 10.131], [7.466, 3.575, 7.823], [0.959, 1.626, 9.779], [2.293, 10.439, 2.367], [6.635, 5.615, 8.934], [10.086, 2.284, 3.302], [2.876, 4.971, 4.21], [6.192, 4.996, 1.862], [4.979, 2.129, 9.748], [6.601, 10.69, 4.831], [5.636, 7.341, 7.685], [6.854, 0.728, 10.814]], "N": [[6.338, 6.038, 2.992], [4.057, 5.813, 4.294], [5.087, 5.042, 0.995], [8.988, 2.51, 2.355], [4.988, 8.596, 0.389], [6.483, 10.712, 7.936], [0.88, 2.953, 9.709], [7.27, 2.193, 7.625], [5.53, 8.514, 8.602], [0.188, 1.206, 3.233]], "O": [[5.692, 1.424, 10.676], [9.974, 9.183, 1.465], [2.257, 0.645, 5.017], [5.004, 1.843, 8.447], [5.53, 0.428, 4.11], [1.494, 7.432, 7.686], [9.054, 6.82, 7.493], [1.394, 0.07, 1.419], [0.953, 8.515, 10.036], [7.974, 7.804, 2.451], [1.778, 5.793, 4.002], [6.074, 10.346, 1.786], [10.526, 4.701, 8.196], [4.203, 3.205, 10.232], [0.965, 0.384, 9.651], [7.355, 6.612, 9.6], [4.586, 8.705, 2.883], [8.725, 4.849, 3.055], [10.129, 0.894, 0.947], [9.141, 10.392, 8.826], [3.422, 7.852, 9.499], [10.28, 7.145, 3.337], [2.007, 9.636, 6.798], [1.334, 3.049, 6.912], [9.406, 5.812, 10.621], [10.478, 0.888, 5.85], [8.24, 4.296, 6.929], [8.041, 8.863, 6.524], [1.842, 9.493, 3.247], [10.632, 9.061, 6.823], [5.554, 6.066, 8.22], [1.082, 8.006, 5.313], [0.504, 4.603, 1.68], [6.418, 9.322, 4.866], [8.995, 8.126, 10.059], [7.947, 1.393, 0.378], [3.547, 0.124, 2.334], [10.16, 5.617, 5.627], [6.963, 4.292, 8.926], [7.019, 3.904, 1.809], [9.652, 9.347, 4.137], [4.238, 10.138, 7.186], [6.872, 10.142, 10.537], [7.621, 0.56, 5.311], [7.689, 7.272, 4.736], [3.651, 8.677, 5.384], [10.43, 3.237, 4.251], [6.028, 7.514, 6.423], [9.847, 2.173, 7.977], [1.7, 6.0, 9.923], [3.082, 7.443, 1.752], [2.734, 3.65, 4.297]], "Si": [[9.475, 8.454, 2.771], [0.254, 3.145, 8.073], [4.926, 10.34, 2.95], [9.471, 5.324, 7.089], [1.877, 7.455, 9.259]], "Zr": [[0.659, 10.253, 5.004], [2.737, 7.686, 3.903], [10.649, 5.171, 3.471], [9.695, 7.699, 5.618], [7.78, 8.951, 8.568], [0.327, 4.848, 10.61], [8.771, 0.773, 6.995], [1.39, 2.334, 5.057], [10.409, 9.77, 10.429]]}}, "structure_relaxed_by_dft": {"cubic_cell_side_angstrom": 10.867, "positions_angstrom": {"B": [[4.228, 8.194, 1.688], [8.308, 3.797, 2.428], [1.182, 8.499, 6.801], [5.262, 5.895, 3.772], [6.02, 9.658, 0.711], [7.391, 7.053, 3.433], [9.013, 1.603, 1.223], [5.31, 9.897, 7.969], [0.315, 0.667, 1.908], [4.576, 8.34, 9.993], [6.266, 1.281, 7.979], [7.126, 8.477, 5.685], [4.693, 4.125, 0.226], [3.336, 9.503, 6.471], [8.598, 6.778, 10.093], [7.447, 3.538, 7.797], [0.868, 1.621, 9.785], [2.314, 10.437, 2.355], [6.556, 5.6, 8.868], [10.171, 2.27, 3.27], [2.925, 4.975, 4.267], [6.254, 5.033, 1.859], [5.027, 2.15, 9.767], [6.6, 10.787, 4.865], [5.596, 7.446, 7.833], [6.895, 0.737, 10.84]], "N": [[6.381, 6.056, 3.021], [4.113, 5.803, 4.359], [5.129, 5.051, 1.017], [9.072, 2.529, 2.319], [5.012, 8.641, 0.492], [6.464, 10.702, 7.962], [0.807, 2.957, 9.714], [7.317, 2.143, 7.641], [5.408, 8.57, 8.757], [0.196, 1.153, 3.211]], "O": [[5.742, 1.447, 10.693], [9.984, 9.166, 1.407], [2.299, 0.646, 5.005], [5.045, 1.849, 8.468], [5.486, 0.452, 4.177], [1.634, 7.487, 7.69], [9.032, 6.863, 7.459], [1.41, 0.013, 1.409], [0.84, 8.515, 9.978], [8.01, 7.822, 2.49], [1.821, 5.796, 4.056], [6.115, 10.397, 1.86], [10.486, 4.713, 8.181], [4.251, 3.227, 10.262], [0.867, 0.376, 9.663], [7.316, 6.578, 9.525], [4.625, 8.75, 2.984], [8.794, 4.845, 3.112], [10.164, 0.855, 0.93], [9.095, 10.344, 8.767], [3.352, 7.871, 9.753], [10.346, 7.163, 3.309], [1.993, 9.706, 6.764], [1.332, 3.083, 6.939], [9.361, 5.812, 10.602], [10.54, 0.87, 5.829], [8.223, 4.297, 6.925], [8.261, 9.068, 6.419], [1.883, 9.494, 3.257], [10.699, 9.029, 6.872], [5.469, 6.119, 8.2], [1.104, 8.023, 5.309], [0.489, 4.655, 1.654], [6.445, 9.408, 4.928], [8.912, 8.122, 10.022], [8.004, 1.402, 0.343], [3.565, 0.106, 2.333], [10.166, 5.638, 5.623], [6.847, 4.271, 8.845], [7.129, 3.975, 1.747], [9.723, 9.366, 4.101], [4.189, 10.172, 7.29], [6.885, 10.184, 10.618], [7.631, 0.643, 5.293], [7.683, 7.338, 4.789], [3.706, 8.636, 5.508], [10.554, 3.229, 4.209], [6.35, 7.79, 6.762], [9.881, 2.141, 7.944], [1.622, 5.999, 9.903], [3.16, 7.43, 1.85], [2.774, 3.648, 4.344]], "Si": [[9.524, 8.463, 2.742], [0.213, 3.162, 8.074], [4.938, 10.391, 2.992], [9.438, 5.348, 7.068], [1.859, 7.474, 9.293]], "Zr": [[0.697, 10.289, 4.983], [2.782, 7.693, 3.971], [10.724, 5.191, 3.479], [9.783, 7.742, 5.6], [7.733, 8.874, 8.446], [0.257, 4.853, 10.616], [8.815, 0.719, 6.972], [1.432, 2.338, 5.097], [10.331, 9.775, 10.382]]}}, "notes_on_the_results": {"known_limit": "Over the 6 cells of amorphous B₆₆Zr₂₂Si₁₂ oxynitride with 17% N, 8 of the 159 B atoms have only two neighbours. The learned potential's fast quench often leaves such atoms, so boron's coordination here, and the properties that depend on it, needn't be a real glass's."}, "run_times": ["melt and quench on the learned potential PET-MAD-S 1.6 (with VASP's single points, to correct its pressure), 6 runs (99 to 104 atoms): 7,046 to 7,620 s each on 4 vCPUs (AMD EPYC).", "r²SCAN+rVV10 relaxation in VASP, 6 runs (99 to 104 atoms): 336 to 772 s each on 16 vCPUs (AMD EPYC, Intel Xeon).", "r²SCAN response to a field in VASP, 4 runs (99 to 104 atoms): 966 to 1,431 s each on 16 vCPUs (AMD EPYC, Intel Xeon).", "r²SCAN+rVV10 force constants in VASP, 4 runs (99 to 104 atoms): 399 to 1,065 s each on 16 vCPUs (AMD EPYC, Intel Xeon).", "r²SCAN+rVV10 elastic constants in VASP, 6 runs (99 to 104 atoms): 737 to 1,252 s each on 16 vCPUs (AMD EPYC, Intel Xeon).", "HSE06 levels in VASP, 4 runs (99 to 104 atoms): 103 to 183 s each on 16 vCPUs (AMD EPYC, Intel Xeon).", "r²SCAN optical spectrum in VASP, 4 runs (99 to 104 atoms): 404 to 675 s each on 16 vCPUs (AMD EPYC, Intel Xeon)."]}